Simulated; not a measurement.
{"formula": "In0.108Ga0.892P", "space_group": "F-43m", "property": "random alloy", "of": {"alloy": "In1-xGaxP", "x": 0.892}, "method": {"name": "r²SCAN+rVV10 on a special quasirandom cell of 130 atoms, at 0 K and without the entropy of mixing; the gap is HSE06's without spin–orbit coupling, self-consistent on one k-point, plus what a dense mesh adds in the end members, and with degenerate band edges averaged", "program": "The DFT code, and icet 4.0 for the arrangement", "known_error": "In our tests on 14 alloys of tetrahedral semiconductors, the gap (with spin–orbit coupling, where that was calculated) was on average 0.2 eV narrower than the measured one (mostly at low temperature); outside the nitrides the bowing was on average 0.1 eV off, and usually too small; and six alloys' interaction parameters lay on average 0.03 eV from those fitted to phase diagrams, usually above."}, "notes": ["A point with no name holds a band edge of an end member, and in the alloy may lie on a valley's slope.", "The gap with spin–orbit coupling is HSE06's, less the 0.03 eV that the coupling takes from the end members' gaps in r²SCAN+rVV10, in proportion.", "The distances are means over each shared site's 4 nearest atoms.", "Our list of phases has no other structure of this formula, so none was compared.", "Coordinates of k are in the reciprocal axes of the conventional cell."], "values": {"band_gap_eV": 2.26, "band_gap_with_spin_orbit_eV": 2.23, "gap_type": "indirect", "valence_top_at": "Γ", "conduction_bottom_at": "near k = (0.85, 0, 0)", "least_direct_gap_eV": 2.64, "gaps_to_the_conduction_edge_at_other_points_eV": {"L": 2.47, "near k = (0.39, 0.39, 0.39)": 2.56}, "bowing_at_this_x_eV": 0.08, "end_members_gaps_in_this_structure_eV": {"InP": 1.42, "GaP": 2.25}, "mixing_energy_meV_per_atom": 9.2, "interaction_parameter_eV_per_shared_site": 0.191, "formation_energy_eV_per_atom": -0.488, "density_g_per_cm3": 4.25, "volume_Å3_per_atom": 20.61, "volume_above_vegards_law_percent": -0.1, "mean_nearest_neighbour_distances_Å": {"In–P": 2.51, "Ga–P": 2.36}}, "structure": {"cell": {"a": 5.484}, "sites": [[{"In": 0.108, "Ga": 0.892}, "4a", 0, 0, 0], ["P", "4c", 0.25, 0.25, 0.25]], "relaxed_in": "r²SCAN+rVV10", "starting_structure": "one between the relaxed InP and GaP, both begun in the structure of InP, which is a measured one from the Crystallography Open Database"}, "ground_state": {"method": "r²SCAN+rVV10", "program": "dft", "energy_above_hull_meV_per_atom": 9}, "notes_on_the_results": {"notes": ["The bowing is of the gap from Γ to near k = (0.85, 0, 0), which is 2.45 eV in InP and 2.25 in GaP.", "The structure is the supercell's average, in InP's symmetry, and the atoms lie up to 0.19 Å from its sites. A learned potential took the relaxation's first steps, and DFT finished it.", "The formation energy is relative to α-Ga, fcc In and black P (measured enthalpies start from red P or else from white P, which lies higher)."]}, "run_times": {"this_property": ["r²SCAN+rVV10 single point, 6 runs (2 atoms): from 2 s (9×9×9 k-mesh) to 16 s (520 k-points) on 4 vCPUs, summing to 41 s.", "r²SCAN+rVV10 relaxation, 2 runs (2 atoms, 6×6×6 k-mesh, 4 steps): 4 to 5 s each on 4 vCPUs.", "r²SCAN+rVV10 relaxation (130 atoms, 2×2×2 k-mesh, 4 steps): 10 min on 16 vCPUs (AMD EPYC).", "r²SCAN+rVV10 single point with band energies, 7 runs (2 atoms): from 2 s (6×6×6 k-mesh, bands at 45 k-points) to 9 s (65 k-points, bands at 5 k-points) on 4 vCPUs, summing to 29 s.", "r²SCAN+rVV10 single point with band energies (130 atoms, 1 k-point, bands at 16 k-points): 16 min on 16 vCPUs (AMD EPYC).", "The learned potential PET-MAD, relaxations of the shaken end members, with the choice of their supercell (130 atoms): 2.2 min on 4 vCPUs (AMD EPYC).", "HSE06 single point with band energies, 4 runs (2 atoms, bands at 5 k-points): from 7 s (6×6×6 k-mesh) to 34 s (7×7×7 k-mesh) on 16 vCPUs (AMD EPYC), summing to 81 s.", "icet and the learned potential PET-MAD, search for a special quasirandom structure, and its relaxation to start DFT from (130 atoms): 72 s on 4 vCPUs (AMD EPYC).", "r²SCAN+rVV10+SOC single point with band energies, 2 runs (2 atoms, 65 k-points, bands at 5 k-points): 17 to 19 s each on 4 vCPUs (Intel Xeon).", "HSE06 single point with unfolded bands (130 atoms, 1 k-point, bands at 5 k-points): 30 min on 32 vCPUs (AMD EPYC).", "Together these used 24 vCPU-hours.", "Its runs, timed or not, include those on its pure end members."]}}